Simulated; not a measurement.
{"property": "XPS core-level shifts at a defect", "host": "β-Ga₂O₃", "formula": "Ga2O3", "space_group": "C2/m", "defect": "Ca on a site of Ga", "symbol": "Ca_Ga(-1)", "charge": -1, "series": ["Core-level shifts of the host's atoms around a guest on a site of Ga in β-Ga₂O₃"], "method": "Every value is calculated by DFT, and not measured, in the plane-wave PAW program VASP 6.6.1. The cell has 170 sites, on a lattice from r²SCAN in our DFT code, with one mean-value k-point, a cutoff of 410 eV, a finer grid for the density than usual and the PAW files Ca_sv, Ga_d_GW and O. The start is the lowest state of this charge in an earlier search of many sites, shapes and spins, in r²SCAN and HSE06. Its relaxation is in the meta-GGA r²SCAN, as a closed shell. That state's bonds, charges and core levels are used to choose at most three atoms, within 5.5 Å of the defect. On that structure, r²SCAN, the screened hybrid HSE06 and the GGA PBEsol give each one's binding energy as the difference of two total energies (ΔSCF), without and with a whole core hole. Its electron leaves the cell, the valence electrons relax, and the atoms and the other core electrons are held. The hole has no spin, and there is no spin–orbit coupling. Such an energy holds a constant of the PAW file, so only its shift is given, from a reference in the same supercell. Our own code aligns each cell with the perfect one by its far atoms' core levels, and takes out the potential of a charged defect's images, as Kumagai and Oba's point charges (Phys. Rev. B 89, 195205) in the crystal's calculated static permittivity. Bader charges are from critic2, with the smooth valence density summed in the whole density's basins, so they can differ from all-electron ones. The warm-ups start from neutral atoms' density, which in a charged cell draws a harmless warning from VASP's mixer (BRMIX).", "definitions": "A positive shift is to a higher binding energy. It's that between two peaks of one sample, with one Fermi level, in the limit of few defects. A defect that moves the Fermi level also moves all the peaks together, which isn't counted. A charged defect's own potential is counted, with no screening by free carriers or by a nearby defect of the other sign. The initial-state part is from the Kohn–Sham core level in the ground state, and the screening part is the rest, which is negative where the electrons screen the hole better than at the reference. The final state is the one that an SCF with a closed shell reached, and there are no satellites, widths or intensities. Few atoms lie beside a dilute defect, so a shift doesn't show that its peak could be seen. A small v is a vacancy.", "lab_check": "This method missed its lab check, whose mark was a mean miss of 25%. On 36 shifts of a host's atom with one or two known bonds changed, r²SCAN's mean miss was 0.63 eV, or 56% of the measured shifts' mean size (59% in HSE06 and 52% in PBEsol). Of the 34 that were measured at 0.3 eV or more, it gave 33 the right sign and 1 almost no shift, but it gave the smaller shift of Si–H in silicon the wrong sign. All are lines of O, C, Si, Ge or As, so no metal's line was checked, and none was measured at a lone defect in a bulk crystal. They are of the same bond at a surface, at an interface or in a film, where its strain, screening and charge differ. Our shift was too large in 13 of the 14 where our defect was charged (mostly O–H), and too small in 15 of the 22 where it was neutral. On 6 shifts between two forms of a guest, mostly in heavily doped or implanted samples, r²SCAN's mean miss was 2.55 eV (89%), with every sign right. Most of that miss is from two shifts in SiO₂ between forms of opposite charge, which it made about 2.5 times too large.", "known_error": "In our tests in r²SCAN, a cell about twice as large moved 35 shifts at 16 charged defects by a mean 0.02 eV (1.5% of their mean size) and at most 0.08, and 12 shifts at 6 neutral ones by a mean 0.04 eV (6%) and at most 0.15, at a deep defect in silicon. A cutoff of 600 eV with harder PAW files for the light elements moved 20 shifts by a mean 0.01 eV (0.7%). Like atoms' core levels in the perfect cells differ by up to 0.04 eV, and mostly by under 0.01, so a shift of under 0.1 eV means little. Searching 61 defects again, with three times the random moves, found a lower state at 7 of their 183 stable charges (4%).", "notes": ["Ca's own line isn't given, as this defect is the reference for Ca's other forms in this crystal."], "lines": [{"line": "O 1s", "atom": "O2", "which": "the O whose bonds the defect changes most, or one of several such, which is on or near a site of its own, 2.2 Å from the nearest part of the defect", "neighbours_in_r²SCAN": "2 Ga at 1.79 Å and 1 Ca at 2.16 Å", "Bader_charge_in_r²SCAN_e": -1.33, "against": "the line of O on the same kind of site in the perfect crystal", "shift_eV": {"r²SCAN": -1.06, "HSE06": -1.08, "PBEsol": -1.02}, "shift_from_the_mean_line_of_all_its_sites_eV": {"r²SCAN": -0.94, "HSE06": -0.95, "PBEsol": -0.91}, "agreement_between_methods": "The three methods agree on the sign. They span 0.06 eV, or 6% of their mean size.", "parts_in_r²SCAN_eV": {"initial_state": -1.2, "screening": 0.14}, "alignment_and_images_included_in_r²SCAN_eV": -0.28, "reference_sites_in_r²SCAN": [{"share": 0.33, "neighbours": "4 Ga at 1.87 to 2.08 Å", "Bader_charge_e": -1.31, "shift_from_the_mean_eV": 0.1}, {"is_this_atom's": true, "share": 0.33, "neighbours": "3 Ga at 1.84 to 1.94 Å", "Bader_charge_e": -1.3, "shift_from_the_mean_eV": 0.12}, {"share": 0.33, "neighbours": "3 Ga at 1.84 to 1.94 Å", "Bader_charge_e": -1.3, "shift_from_the_mean_eV": -0.22}]}, {"line": "Ga 2p", "atom": "Ga8", "which": "of the Ga at and around the defect, the one with the largest initial-state shift, which is on or near a site of its own, 3.1 Å from the nearest part of the defect", "neighbours_in_r²SCAN": "6 O at 1.89 to 2.07 Å", "Bader_charge_in_r²SCAN_e": 1.99, "against": "the line of Ga on the same kind of site in the perfect crystal", "shift_eV": {"r²SCAN": -0.51, "HSE06": -0.52, "PBEsol": -0.49}, "shift_from_the_mean_line_of_all_its_sites_eV": {"r²SCAN": -0.55, "HSE06": -0.56, "PBEsol": -0.55}, "agreement_between_methods": "The three methods agree on the sign. They span 0.03 eV, or 6% of their mean size.", "parts_in_r²SCAN_eV": {"initial_state": -0.5, "screening": -0.01}, "alignment_and_images_included_in_r²SCAN_eV": -0.28, "reference_sites_in_r²SCAN": [{"share": 0.5, "neighbours": "4 O at 1.84 to 1.87 Å", "Bader_charge_e": 1.91, "shift_from_the_mean_eV": 0.04}, {"is_this_atom's": true, "share": 0.5, "neighbours": "6 O at 1.94 to 2.08 Å", "Bader_charge_e": 2.0, "shift_from_the_mean_eV": -0.04}]}], "structure_in_r²SCAN": {"shape": "One Ca lies on a 6-fold site of Ga, with 6 O at 2.16 to 2.32 Å. The site of Ga that holds Ca is of kind 2 of 2, which has 6 O at 1.94 to 2.07 Å in the perfect crystal.", "largest_force_eV_per_Å": 0.03, "triplet_above_the_closed_shell_at_this_structure_and_k_point_eV": 3.61, "nearest_and_most_shifted_atoms": {"columns": "atom, x, y and z (Å from the defect's middle), Bader charge (e), and initial-state shift (eV; Ga 2p and O 1s) from its own site in the perfect crystal, or for one of the defect's own atoms from its reference", "rows": ["Ca1 0.000 0.000 0.000 +1.55 –", "O2 -2.139 0.002 -0.295 -1.33 -1.20", "O3 0.517 -1.789 -1.183 -1.32 -1.12", "O4 0.517 1.789 -1.188 -1.33 -1.11", "O5 2.078 -0.001 0.908 -1.33 -0.89", "O6 -0.120 1.697 1.567 -1.32 -0.82", "O7 -0.119 -1.696 1.571 -1.32 -0.82", "Ga8 0.017 -3.083 0.103 +1.99 -0.50", "Ga9 0.017 3.084 0.096 +2.00 -0.50", "Ga10 1.746 1.526 2.195 +2.00 -0.43", "Ga11 1.749 -1.526 2.201 +2.00 -0.43", "O12 -1.072 0.000 -3.053 -1.30 -0.09", "Ga13 -0.097 -1.570 -2.863 +1.89 -0.41", "Ga14 -0.096 1.570 -2.868 +1.90 -0.40", "Ga15 3.277 0.000 -0.490 +1.90 -0.35", "Ga16 -2.990 -1.554 -0.554 +1.91 -0.49"]}, "primitive_cell_Å": ["0.0000 3.0398 0.0000", "-1.3888 0.0000 5.6410", "6.1283 -1.5199 0.0022"], "supercell_matrix": [[-2, -2, -1], [-4, 1, 0], [1, -1, -2]], "nearest_image_Å": 12.6}, "run_times": ["r²SCAN relaxation in VASP, with core levels and a triplet's single point (170 atoms): 2,406 s on 16 vCPUs (AMD EPYC).", "r²SCAN relaxation of the perfect cell in VASP, with core levels (170 atoms): 1,010 s on 16 vCPUs (AMD EPYC).", "r²SCAN single point in VASP, and its Bader charges in critic2, 2 runs (170 atoms): 614 to 747 s each on 16 vCPUs (AMD EPYC).", "r²SCAN single points without a core hole and with each, in VASP, from a semilocal warm-up, 3 runs (170 atoms): 1,469 to 2,180 s each on 16 vCPUs (AMD EPYC, Intel Xeon).", "HSE06 single point without a core hole, in VASP, from a semilocal warm-up, 2 runs (170 atoms): 2,408 to 2,916 s each on 16 vCPUs (AMD EPYC).", "HSE06 single point with a core hole, in VASP, from a semilocal warm-up, 7 runs (170 atoms): 2,048 to 2,910 s each on 16 vCPUs (AMD EPYC, Intel Xeon).", "PBEsol single points without a core hole and with each, in VASP, from a semilocal warm-up, 3 runs (170 atoms): 679 to 861 s each on 16 vCPUs (AMD EPYC).", "PBEsol single point without a core hole, in VASP, from a semilocal warm-up (170 atoms): 371 s on 16 vCPUs (AMD EPYC)."]}